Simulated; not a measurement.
{"formula": "La2Fe2C3", "space_group": "C2/m", "property": "magnetocrystalline anisotropy and orbital moments", "method": {"name": "r²SCAN with spin–orbit coupling, in the projected form, by second variation, summed by tetrahedra", "program": "dft", "known_error": "On 20 ferromagnetic metals in our tests, given their measured structures and orders, it had the measured easy direction for 16 and the anisotropy constant within a factor of two for 10, but another order can reverse its sign. r²SCAN has no unique form for spins that can tilt. On 60 random magnets with small cells, in the DFT code but with smearing, older PAW data and coarser k-meshes, the spin–orbit part in its multicollinear form, which we trust less, differed from the projected form's by a median of 21%, and had the other sign for 6. In the projected form, second variation came within 10% of self-consistent runs for 56 of the 58 of those that had both."}, "notes": ["In the calculated order, spins are opposed in all of the Fe–Fe pairs at 2.59 Å and in none at 3.62 Å. The real crystal's pattern can be another.", "The anisotropy is for 0 K, and includes the dipolar energy. We haven't tested the orbital moments against measurements.", "An element's sites are numbered as they come in the structure.", "The remaining notes are on the crystal's structure and ground state.", "r²SCAN puts the magnetic metals Cr, Fe and Co too low in energy beside many of their compounds, so one that has been made can seem unstable, most of all where that element is among its competing phases.", "r²SCAN can give a metal moments that are too large, or that the real one lacks, and can choose the wrong order."], "structure": {"cell": {"a": 10.187, "b": 3.622, "c": 5.823, "beta": 104.5}, "sites": [["La", "4i", 0.3955, 0, 0.6875], ["Fe", "4i", 0.1614, 0, 0.9094], ["C", "2a", 0, 0, 0], ["C", "4i", 0.3021, 0, 0.2035]], "relaxed_in": "r²SCAN", "starting_structure": "a calculated one from the Alexandria database"}, "values": {"anisotropy_constant_MJ_per_m3": 0.54, "anisotropy_energy_meV_per_magnetic_atom": 0.17, "easy_axis": "[−0.10 0 1]", "hard_axis": "b", "direction_is_clear_of_the_k_point_error": true, "orbital_moments_μB": {"spins along [−0.10 0 1]": {"La": -0.004, "Fe": 0.023, "C2": -0.001}, "spins along [1 0 0.71]": {"La": 0.003, "Fe": 0.037, "C2": -0.003}}}, "ground_state": {"method": "r²SCAN", "program": "dft", "energy_above_hull_meV_per_atom": 119, "magnetic_order": "antiferromagnetic"}, "notes_on_the_results": {"notes": ["Spin–orbit coupling is added to the collinear state by second variation. In r²SCAN the spin moments within atomic spheres are Fe ±1.74, C2 ±0.03 μB.", "The easiest direction is [−0.10 0 1]. Spins along [1 0 0.71] cost 0.175 meV per magnetic atom more, and along b, the hardest, 0.217. The barrier between the first two is K = 0.54 MJ/m³, to within about 0.03 from the k-points and how they are summed.", "In meV per magnetic atom, the energy along [1 0 0.71] less that along [−0.10 0 1] is made of +0.158 from spin–orbit coupling in second variation with smearing, +0.002 from removing the smearing and +0.015 from the dipolar fields between the atoms (without a sample's shape). Half the change in each element's spin–orbit energy is La +0.047, Fe +0.103, C +0.001. That splits what two elements cause together equally between them, and would add up to the first part if second order were exact.", "Orbital moments are means over a site's atoms, projected on orthogonalised (Löwdin) atomic orbitals, in second variation, and positive where parallel to the atom's spin.", "The dipolar part is summed over the spin density of the run without spin–orbit coupling. It leaves out each atom's field on itself, taking an atom to be all the points that lie nearest to it. With touching spheres as the atoms, it would be +0.017 meV per magnetic atom, in place of +0.015.", "In its projected form, r²SCAN sees the spin density only along the direction that is being tested, so a tilt of the spins away from that direction has no exchange field.", "The finest k-mesh has 11,664 points. The directions' energies are summed on it by tetrahedra, which have no smearing but converge more slowly with the k-mesh. The density, the spin and orbital moments and the elements' shares have a Gaussian smearing of 0.1 eV. The PAW data and the cutoff, of 561 eV, are the defaults of the DFT code."]}, "run_times": {"this_property": ["r²SCAN single point (7 atoms, 432 k-points, spin-polarised): 55 s on 4 vCPUs (Intel Xeon).", "NumPy and SciPy, dipolar sum over the spin density: 4 s on 4 vCPUs (Intel Xeon).", "r²SCAN single point with force-theorem magnetic anisotropy, continued from the converged state, 2 runs (7 atoms, 432 k-points, spin-polarised): 10 min (3,456-point k-mesh for the non-self-consistent bands) and 24 min (11,664-point k-mesh for the non-self-consistent bands) on 4 vCPUs (Intel Xeon).", "Together these used 2.3 vCPU-hours."]}}